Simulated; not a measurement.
{"material": "amorphous Ge₃₄Sb₁₃Se₃₀Te₂₃", "nominal_atomic_percent": {"Ge": 34.0, "Sb": 13.0, "Se": 30.0, "Te": 23.0}, "how_its_cells_were_made": "A learned potential (a NEP) cooled 6 melts of about 100 atoms (starting temperature 1200 K) at 0.7 K/ps, under 0.3 GPa, and another, PET-MAD, annealed them. VASP, in r²SCAN+rVV10 without spin, then relaxed each glass's atoms and volume at 0 K. The melts were cooled under a load, which was chosen to bring six trial glasses near their measured densities. So fast a quench leaves more disorder than a real glass has, and the composition may really crystallise or unmix.", "cell": "Number 1 of 6. One cell's values scatter about the glass's.", "atoms_in_the_cell": {"Ge": 33, "Sb": 12, "Se": 29, "Te": 22}, "structure": {"method": "A learned potential's quench, last relaxed in r²SCAN+rVV10 by our DFT code.", "cubic_cell_side_angstrom": 14.116, "positions_angstrom": {"Ge": [[4.66, 9.18, 2.92], [8.73, 6.24, 2.85], [1.73, 8.72, 0.92], [0.98, 13.22, 10.68], [5.89, 11.56, 7.58], [10.33, 3.93, 12.89], [11.79, 7.34, 0.95], [8.06, 10.91, 6.23], [4.48, 2.26, 0.6], [4.77, 9.82, 13.21], [0.36, 12.57, 8.27], [10.91, 8.96, 2.61], [2.06, 5.29, 8.62], [6.9, 1.92, 6.77], [2.46, 7.94, 5.51], [7.71, 11.07, 11.94], [5.81, 12.85, 12.39], [13.04, 3.01, 10.36], [10.84, 8.45, 10.47], [0.25, 1.8, 6.99], [11.77, 3.74, 2.2], [8.46, 7.14, 7.73], [9.12, 1.86, 4.27], [13.9, 7.79, 3.96], [2.69, 12.31, 1.17], [2.42, 3.38, 12.32], [12.79, 6.4, 10.17], [8.94, 10.15, 9.97], [0.73, 1.32, 2.12], [9.2, 13.96, 13.2], [9.2, 11.7, 1.91], [6.15, 5.51, 13.77], [2.3, 6.82, 11.75]], "Sb": [[5.27, 5.35, 5.89], [6.25, 7.22, 11.12], [7.09, 2.22, 1.25], [4.7, 0.79, 9.51], [12.88, 10.73, 13.11], [1.75, 4.43, 4.36], [9.12, 4.58, 8.36], [11.6, 13.14, 5.18], [0.04, 11.86, 4.77], [5.54, 12.67, 3.86], [10.79, 10.6, 6.48], [12.79, 0.29, 13.48]], "Se": [[0.04, 2.42, 0.12], [13.34, 4.73, 11.99], [4.0, 8.64, 11.06], [3.66, 4.91, 10.64], [11.72, 11.15, 2.41], [7.08, 13.74, 0.37], [2.36, 10.35, 2.78], [9.87, 6.05, 0.4], [3.83, 4.53, 0.16], [4.17, 7.99, 0.63], [4.54, 10.99, 5.6], [10.71, 7.94, 8.0], [0.95, 7.42, 9.72], [12.92, 8.12, 13.14], [6.66, 2.56, 4.52], [9.37, 11.97, 8.32], [0.47, 6.31, 5.9], [9.71, 11.47, 13.32], [7.27, 8.81, 12.96], [0.35, 13.13, 1.77], [5.37, 0.06, 7.01], [11.53, 7.93, 4.65], [5.87, 11.02, 1.84], [3.67, 1.16, 12.78], [8.03, 12.75, 4.59], [8.61, 9.28, 2.38], [6.63, 5.05, 2.04], [3.59, 6.33, 3.84], [7.05, 8.84, 9.0]], "Te": [[7.37, 7.52, 5.4], [7.2, 0.0, 10.44], [10.21, 4.4, 4.36], [9.38, 5.69, 10.96], [3.49, 12.42, 9.98], [12.32, 14.08, 7.78], [3.12, 3.21, 6.48], [9.37, 1.44, 7.03], [3.96, 7.1, 7.71], [0.05, 10.22, 7.15], [13.27, 2.25, 4.0], [12.55, 4.37, 8.23], [7.49, 3.28, 12.79], [1.75, 13.68, 6.21], [10.72, 0.57, 1.25], [6.26, 3.86, 8.47], [13.65, 5.81, 1.99], [11.18, 1.38, 11.21], [3.2, 1.74, 2.87], [1.2, 1.72, 9.76], [12.58, 10.7, 10.37], [1.74, 10.8, 13.14]]}}, "density": {"method": "The volume that VASP's r²SCAN+rVV10 gave after the learned potential's quench.", "known_error": "It was about 4% under the measured density in 32 chalcogenide glasses and films.", "g_per_cm3": 5.29}, "thermal_conductivity": {"method": "Calculated by the harmonic theory of Allen and Feldman, in r²SCAN+rVV10 without spin, by our plane-wave PAW DFT code. That relaxed the cell's atoms again at its volume, to 0.003 eV/Å, and found its force constants by perturbation theory, at 300 eV and Γ. They were interpolated to 4×4×4 wavevectors, with the long-ranged forces of the Born charges. A mode's diffusivity sums its couplings to the others by the heat flux, and we gave that sum's delta function a Gaussian's standard deviation of 0.36 meV, which is four spacings of the lower half of the modes. The modes have Bose–Einstein statistics, and the structure is frozen at every temperature. Anharmonicity, the long free paths of sound waves, any electrons' heat and a film's interfaces are left out.", "known_error": "It usually reads low, and it failed its check on changes. For about 35 chalcogenide glasses and films at room temperature, it gave a median of about 0.75 of the measured value, and 0.6 to 1.15 for eight in ten. Most bulk selenides read about 0.7, as did Ge₂Sb₂Te₅, the best-measured film, while one laboratory's films and two Te-rich glasses mostly read high. It followed the changes among bulk Ge–Ga–Se glasses, but among like tellurides it did worse than assuming none. Other temperatures are unchecked, and many such glasses soften or crystallise below 600 K.", "at_300_k_w_per_m_k": 0.172, "along_x_y_and_z_at_300_k_w_per_m_k": [0.188, 0.165, 0.161], "by_temperature_w_per_m_k": {"100 K": 0.157, "150 K": 0.165, "200 K": 0.169, "250 K": 0.171, "300 K": 0.172, "400 K": 0.172, "500 K": 0.173, "600 K": 0.173}}, "dielectric_response": {"method": "Perturbation theory in r²SCAN+rVV10 by our DFT code, on one shifted k-point, with the ions' part from the harmonic modes at Γ. One soft mode can dominate that part in a cell.", "known_error": "These weren't checked against measurements, and defect levels in a quenched cell's gap can inflate them. In 99 chalcogenide cells the electronic constant was a median 6% above that of a method in VASP, and the static one 9%. In this cell, the program warned that the k-points may be too few for this response.", "electronic_dielectric_constant": 16.3, "static_dielectric_constant": 32.0, "mean_born_charges_e": {"Ge": 2.35, "Sb": 2.93, "Se": -2.31, "Te": -2.08}}, "run_times": ["r²SCAN+rVV10 relaxation, perturbation theory with a field and Allen–Feldman sums in our DFT code (96 atoms): 1,025 s on 16 vCPUs (AMD EPYC)."]}